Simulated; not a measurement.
{"material": "amorphous Al₄₃Y₃₈Hf₁₉ oxide", "family": "amorphous high-κ oxides", "design": {"base": "Al", "second": "Hf", "second_percent": 19, "third": "Y", "third_percent": 38, "fourth": null, "fourth_percent": 0, "nitrogen": 0}, "nominal_atomic_percent": {"Al": 16.57, "Hf": 7.32, "O": 61.46, "Y": 14.64}, "method": "One cell of this glass, which learned potentials quenched from the melt and DFT then relaxed. One cell's values scatter about the glass's. Springs kept the hot anions from pairing. So fast a quench leaves more disorder than a real glass has, and the composition may really crystallise or unmix. VASP then calculated the cells in r²SCAN+rVV10 at one k-point, without spin. A cell counts as relaxed if no force is over 0.15 eV/Å. A learned potential proposes how the ions follow a strain or a field, and directions in which it slides are pinned. That can leave one cell's modulus a fifth too high. The moduli are Voigt's averages, an upper bound. Neighbours are counted within 1.32 times the cation's usual distance to its three nearest anions, and their means are over the cations. The mean bond length averages each kind of bond's median. The formation energy is from the elements' crystals and molecules, whose runs had their own cutoff and k-meshes, with no correction. The electrons' responses are plain r²SCAN's. The spectrum is of independent electrons on a finer mesh, with the empty bands raised by HSE06's shift. Tauc's line is fitted where α is 30,000 to 200,000 per cm, and no gap is given where it ends well below the cells' lowest transitions. The index is at 633 nm, from ε∞ in a finite field, with that spectrum's dispersion.", "check_against_measurements": {"summary": "Against measurements on dense films and bulk glasses of oxides and oxynitrides, this method's mean error, and its root-mean-square error in a change, were: density 1% low and 5% (45 cases); Young's modulus 18% low and 21% (29 cases); index 1% high and 3% (34 cases); dielectric constant κ 3% low and 37% (76 cases); Tauc gap 13% low and 23% (31 cases, and 1 with no value). Over amorphous materials of all sorts, they were 1% high and 2% for 50 bond lengths, and 1% high and 13% for 53 coordination numbers. No formation energy or thermal conductivity was compared.", "properties": {"density": {"bar": "met", "least_change_taken_as_resolved": "12%"}, "Young's modulus": {"bar": "missed, with an error in a change of 21% (23% among films), against a bar of 11% and 64% for predicting no change", "least_change_taken_as_resolved": "26%"}, "refractive index": {"bar": "missed, with an error in a change of 4.1% among films, against a bar of 3.5% and 19% for predicting no change", "least_change_taken_as_resolved": "7%"}, "dielectric constant κ": {"bar": "missed, with an error in a change of 37% (45% among films), against a bar of 15% and 90% for predicting no change", "least_change_taken_as_resolved": "57%"}, "Tauc gap": {"bar": "missed, with an error in a change of 23%, against a bar of 9% and 39% for predicting no change", "least_change_taken_as_resolved": "26%"}, "mean bond length": {"bar": "missed, with an error in a change of 2.7% among films, against a bar of 2% and 22% for predicting no change", "least_change_taken_as_resolved": "4%"}, "mean coordination number": {"bar": "missed, with an error in a change of 13% (15% among films), against a bar of 10% and 69% for predicting no change", "least_change_taken_as_resolved": "17%"}}}, "atoms_in_the_cell": {"Al": 17, "Hf": 7, "O": 62, "Y": 15}, "density_g_per_cm3": 5.005, "youngs_modulus_gpa": 104.977, "mean_coordination": 5.256, "mean_bond_length_angstrom": 2.065, "formation_energy_ev_per_atom": -3.543, "static_dielectric_constant": 12.304, "refractive_index": 1.841, "tauc_gap_ev": 5.793, "bulk_modulus_gpa": 85.066, "shear_modulus_gpa": 40.553, "electronic_dielectric_constant": 3.31, "hse06_gap_between_levels_at_gamma_ev": 5.284, "failures": [], "structure_from_the_learned_potential": {"cubic_cell_side_angstrom": 11.014, "positions_angstrom": {"Al": [[2.889, 2.245, 2.371], [2.545, 6.311, 6.666], [2.145, 5.276, 9.25], [1.669, 10.6, 8.261], [0.886, 8.145, 9.592], [0.88, 6.46, 0.851], [5.914, 4.521, 5.153], [6.066, 9.734, 9.318], [3.538, 9.24, 3.188], [7.165, 7.399, 6.728], [9.756, 7.32, 4.79], [5.003, 4.157, 10.599], [4.234, 4.184, 7.793], [3.397, 3.75, 4.712], [10.378, 6.323, 7.583], [7.173, 0.739, 7.12], [10.221, 0.5, 6.95]], "Hf": [[8.495, 7.716, 9.666], [8.75, 6.565, 1.924], [10.077, 3.792, 10.967], [1.088, 8.924, 5.792], [6.553, 7.958, 3.819], [5.756, 0.862, 4.091], [7.221, 2.035, 9.758]], "O": [[2.2, 5.176, 5.339], [8.503, 3.623, 9.734], [8.631, 9.464, 10.492], [8.609, 10.891, 6.624], [4.647, 3.756, 6.164], [3.263, 4.488, 10.544], [1.974, 9.397, 4.026], [9.813, 6.045, 3.649], [10.598, 8.677, 4.088], [5.871, 2.648, 0.0], [5.847, 0.389, 6.088], [8.242, 6.283, 10.987], [9.81, 4.752, 6.879], [7.529, 2.43, 7.489], [6.862, 8.375, 8.454], [6.491, 1.262, 2.295], [4.236, 10.499, 4.219], [10.399, 7.333, 9.135], [9.986, 10.697, 1.93], [8.22, 7.972, 5.294], [5.514, 4.999, 1.01], [4.683, 4.908, 3.985], [0.146, 4.926, 1.247], [2.429, 10.594, 6.648], [5.814, 8.088, 5.773], [4.063, 2.063, 3.749], [2.418, 0.568, 9.457], [2.623, 3.946, 2.81], [3.325, 1.689, 0.795], [6.827, 3.182, 4.425], [6.732, 0.287, 8.766], [7.091, 6.119, 3.107], [1.466, 1.283, 2.817], [0.594, 4.206, 9.656], [0.831, 9.446, 10.769], [1.717, 6.743, 10.32], [2.675, 3.462, 8.264], [10.976, 0.145, 8.47], [5.629, 4.142, 8.902], [1.921, 6.76, 2.227], [10.514, 7.501, 1.219], [2.833, 7.897, 6.047], [2.227, 2.641, 5.515], [0.059, 10.714, 5.63], [8.495, 6.709, 7.804], [1.148, 5.849, 7.742], [8.879, 3.602, 1.643], [3.601, 5.832, 7.998], [8.896, 1.293, 4.068], [8.045, 8.364, 2.332], [10.807, 7.339, 6.188], [6.862, 10.082, 3.693], [11.012, 2.058, 0.25], [6.777, 5.61, 6.224], [5.85, 9.983, 0.042], [2.919, 9.608, 1.618], [4.403, 9.72, 8.78], [10.364, 2.175, 6.737], [8.35, 1.094, 10.991], [10.732, 3.375, 4.124], [4.68, 7.906, 3.05], [1.338, 8.87, 8.078]], "Y": [[7.521, 10.457, 1.38], [3.7, 10.624, 10.949], [10.256, 10.969, 10.576], [0.81, 5.069, 3.485], [9.019, 10.226, 4.459], [2.05, 2.534, 10.234], [2.251, 0.698, 4.76], [10.354, 1.857, 2.538], [3.988, 5.883, 2.232], [4.41, 9.533, 6.607], [0.895, 3.648, 6.861], [7.748, 4.596, 7.942], [8.987, 3.085, 5.295], [6.769, 3.45, 2.102], [0.672, 9.203, 2.107]]}}, "structure_relaxed_by_dft": {"cubic_cell_side_angstrom": 11.02, "positions_angstrom": {"Al": [[2.887, 2.253, 2.373], [2.549, 6.315, 6.675], [2.138, 5.28, 9.252], [1.671, 10.6, 8.272], [0.885, 8.147, 9.599], [0.88, 6.452, 0.852], [5.911, 4.517, 5.163], [6.066, 9.732, 9.323], [3.554, 9.244, 3.199], [7.166, 7.405, 6.731], [9.767, 7.328, 4.797], [4.99, 4.138, 10.605], [4.219, 4.171, 7.798], [3.397, 3.755, 4.7], [10.384, 6.325, 7.587], [7.18, 0.743, 7.127], [10.226, 0.494, 6.946]], "Hf": [[8.506, 7.713, 9.671], [8.771, 6.547, 1.926], [10.062, 3.814, 10.974], [1.093, 8.929, 5.8], [6.576, 7.956, 3.821], [5.77, 0.864, 4.09], [7.22, 2.031, 9.759]], "O": [[2.216, 5.182, 5.339], [8.5, 3.614, 9.736], [8.653, 9.46, 10.501], [8.611, 10.905, 6.611], [4.633, 3.77, 6.162], [3.254, 4.485, 10.542], [1.991, 9.382, 4.033], [9.816, 6.049, 3.66], [10.614, 8.677, 4.087], [5.866, 2.636, 0.001], [5.855, 0.404, 6.088], [8.282, 6.258, 10.981], [9.808, 4.756, 6.886], [7.543, 2.432, 7.493], [6.865, 8.366, 8.469], [6.51, 1.264, 2.296], [4.243, 10.509, 4.226], [10.406, 7.335, 9.134], [9.985, 10.702, 1.947], [8.226, 7.968, 5.298], [5.506, 5.0, 0.998], [4.707, 4.888, 3.962], [0.131, 4.929, 1.27], [2.424, 10.6, 6.656], [5.823, 8.101, 5.775], [4.074, 2.066, 3.738], [2.402, 0.57, 9.474], [2.621, 3.955, 2.825], [3.317, 1.719, 0.787], [6.828, 3.172, 4.445], [6.736, 0.277, 8.768], [7.099, 6.114, 3.097], [1.46, 1.288, 2.814], [0.575, 4.241, 9.681], [0.839, 9.448, 10.776], [1.71, 6.74, 10.325], [2.652, 3.454, 8.258], [10.977, 0.126, 8.469], [5.615, 4.126, 8.908], [1.925, 6.771, 2.226], [10.523, 7.499, 1.219], [2.839, 7.902, 6.066], [2.231, 2.64, 5.5], [0.063, 10.718, 5.624], [8.505, 6.717, 7.801], [1.146, 5.846, 7.741], [8.862, 3.637, 1.648], [3.593, 5.822, 8.014], [8.899, 1.308, 4.071], [8.068, 8.358, 2.345], [10.821, 7.34, 6.193], [6.87, 10.082, 3.694], [10.996, 2.076, 0.25], [6.772, 5.616, 6.23], [5.856, 9.97, 0.041], [2.942, 9.638, 1.629], [4.405, 9.74, 8.776], [10.373, 2.171, 6.738], [8.354, 1.087, 10.99], [10.745, 3.388, 4.136], [4.694, 7.909, 3.061], [1.333, 8.872, 8.083]], "Y": [[7.535, 10.457, 1.375], [3.712, 10.655, 10.961], [10.268, 10.98, 10.587], [0.815, 5.088, 3.495], [9.037, 10.238, 4.432], [2.024, 2.541, 10.239], [2.252, 0.694, 4.76], [10.355, 1.879, 2.54], [3.996, 5.904, 2.231], [4.417, 9.554, 6.6], [0.89, 3.647, 6.835], [7.741, 4.601, 7.961], [8.99, 3.097, 5.305], [6.748, 3.469, 2.12], [0.687, 9.206, 2.11]]}}, "run_times": ["melt and quench on the learned potential PET-MAD-S 1.6 (with VASP's single points, to correct its pressure), 6 runs (99 to 101 atoms): 4,429 to 6,813 s each on 4 vCPUs (AMD EPYC, Intel Xeon).", "r²SCAN+rVV10 relaxation in VASP, 6 runs (99 to 101 atoms): 278 to 939 s each on 16 vCPUs (AMD EPYC, Intel Xeon).", "r²SCAN response to a field in VASP, 4 runs (99 to 101 atoms): 1,151 to 2,431 s each on 16 vCPUs (AMD EPYC).", "r²SCAN+rVV10 force constants in VASP, 4 runs (99 to 101 atoms): 497 to 940 s each on 16 vCPUs (AMD EPYC).", "r²SCAN+rVV10 elastic constants in VASP, 6 runs (99 to 101 atoms): 804 to 1,271 s each on 16 vCPUs (AMD EPYC, Intel Xeon).", "HSE06 levels in VASP, 4 runs (99 to 101 atoms): 166 to 231 s each on 16 vCPUs (AMD EPYC, Intel Xeon).", "r²SCAN optical spectrum in VASP, 4 runs (99 to 101 atoms): 773 to 1,086 s each on 16 vCPUs (AMD EPYC)."]}